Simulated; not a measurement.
{"formula": "Y6Co2Al", "space_group": "Immm", "property": "magnetic moments under pressure", "method": {"name": "r²SCAN, from cells of slightly less and more volume with the shape and atoms relaxed, at 0 K", "program": "dft", "known_error": "In our tests of r²SCAN on three strongly magnetic metals, the net moment's fall with pressure was within 12% of the measured one in two of them, but three times too small in YFe₂, and in 29 crystals whose d ln m/d ln V was 1 or more, another meta-GGA found no magnetic order in half, and typically differed by a factor of two in the rest."}, "notes": ["The remaining notes are on the crystal's structure and ground state.", "r²SCAN puts the magnetic metals Cr, Fe and Co too low in energy beside many of their compounds, so one that has been made can seem unstable, most of all where that element is among its competing phases.", "r²SCAN can give a metal moments that are too large, or that the real one lacks, and can choose the wrong order."], "caution": "The crystal's structure or ground state is in some doubt; see the notes after the results.", "values": {"log_moment_slope_with_log_volume": 3.01, "hydrostatic_bulk_modulus_GPa": 52.4}, "structure": {"cell": {"a": 9.478, "b": 9.608, "c": 9.955}, "sites": [["Y", "8l", 0, 0.293, 0.2289], ["Y", "8m", 0.202, 0, 0.1823], ["Y", "8n", 0.2861, 0.3156, 0], ["Co", "4g", 0, 0.1173, 0], ["Co", "4i", 0, 0, 0.3916], ["Al", "2b", 0, 0.5, 0.5], ["Al", "2d", 0.5, 0, 0.5]], "relaxed_in": "r²SCAN", "starting_structure": "a calculated one from the Open Quantum Materials Database"}, "ground_state": {"method": "r²SCAN", "program": "dft", "energy_above_hull_meV_per_atom": 6, "magnetic_order": "ferrimagnetic", "kind_of_order_is_decided_in_this_method": false}, "notes_on_the_results": {"notes": ["With 2% less and more volume (steps of 0.02 in ln V), and the shape and atoms relaxed, in the same magnetic order, the pressure changes by +1.08 and −1.02 GPa, which is a bulk modulus of 52.4 GPa. Each 1% of volume changes a by 0.34%, b by 0.38% and c by 0.28%.", "The integral of the spin density's size, which is 0.50 μB per atom, changes by −6.70% when squeezed and by +5.35% when stretched, so d ln m/d ln V is 3.01. The net moment changes by −0.088 and +0.050 μB per formula unit.", "The remaining notes are on the crystal's structure and ground state.", "The magnetic order is undecided, since the lowest states are too close to rank with confidence."]}, "run_times": {"this_property": ["r²SCAN relaxation in a fixed cell, 8 runs (18 atoms, 192 k-points, spin-polarised): from 69 s (2 steps) to 3.2 min (4 steps) on 16 vCPUs (Intel Xeon), summing to 17 min."]}}